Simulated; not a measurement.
{"material": "amorphous Hf₈₉Ta₁₁ oxide", "family": "amorphous high-κ oxides", "design": {"base": "Hf", "second": "Ta", "second_percent": 11, "third": null, "third_percent": 0, "fourth": null, "fourth_percent": 0, "nitrogen": 0}, "nominal_atomic_percent": {"Hf": 29.13, "O": 67.27, "Ta": 3.6}, "method": "One cell of this glass, which learned potentials quenched from the melt and DFT then relaxed. One cell's values scatter about the glass's. Springs kept the hot anions from pairing. So fast a quench leaves more disorder than a real glass has, and the composition may really crystallise or unmix. VASP then calculated the cells in r²SCAN+rVV10 at one k-point, without spin. A cell counts as relaxed if no force is over 0.15 eV/Å. A learned potential proposes how the ions follow a strain or a field, and directions in which it slides are pinned. That can leave one cell's modulus a fifth too high. The moduli are Voigt's averages, an upper bound. Neighbours are counted within 1.32 times the cation's usual distance to its three nearest anions, and their means are over the cations. The mean bond length averages each kind of bond's median. The formation energy is from the elements' crystals and molecules, whose runs had their own cutoff and k-meshes, with no correction. The electrons' responses are plain r²SCAN's. The spectrum is of independent electrons on a finer mesh, with the empty bands raised by HSE06's shift. Tauc's line is fitted where α is 30,000 to 200,000 per cm, and no gap is given where it ends well below the cells' lowest transitions. The index is at 633 nm, from ε∞ in a finite field, with that spectrum's dispersion.", "check_against_measurements": {"summary": "Against measurements on dense films and bulk glasses of oxides and oxynitrides, this method's mean error, and its root-mean-square error in a change, were: density 1% low and 5% (45 cases); Young's modulus 18% low and 21% (29 cases); index 1% high and 3% (34 cases); dielectric constant κ 3% low and 37% (76 cases); Tauc gap 13% low and 23% (31 cases, and 1 with no value). Over amorphous materials of all sorts, they were 1% high and 2% for 50 bond lengths, and 1% high and 13% for 53 coordination numbers. No formation energy or thermal conductivity was compared.", "properties": {"density": {"bar": "met", "least_change_taken_as_resolved": "12%"}, "Young's modulus": {"bar": "missed, with an error in a change of 21% (23% among films), against a bar of 11% and 64% for predicting no change", "least_change_taken_as_resolved": "26%"}, "refractive index": {"bar": "missed, with an error in a change of 4.1% among films, against a bar of 3.5% and 19% for predicting no change", "least_change_taken_as_resolved": "7%"}, "dielectric constant κ": {"bar": "missed, with an error in a change of 37% (45% among films), against a bar of 15% and 90% for predicting no change", "least_change_taken_as_resolved": "57%"}, "Tauc gap": {"bar": "missed, with an error in a change of 23%, against a bar of 9% and 39% for predicting no change", "least_change_taken_as_resolved": "26%"}, "mean bond length": {"bar": "missed, with an error in a change of 2.7% among films, against a bar of 2% and 22% for predicting no change", "least_change_taken_as_resolved": "4%"}, "mean coordination number": {"bar": "missed, with an error in a change of 13% (15% among films), against a bar of 10% and 69% for predicting no change", "least_change_taken_as_resolved": "17%"}}}, "atoms_in_the_cell": {"Hf": 30, "O": 65, "Ta": 2}, "density_g_per_cm3": 9.622, "youngs_modulus_gpa": 136.908, "mean_coordination": 6.5, "mean_bond_length_angstrom": 2.117, "formation_energy_ev_per_atom": -3.672, "static_dielectric_constant": 22.099, "refractive_index": 2.126, "tauc_gap_ev": 5.129, "bulk_modulus_gpa": 139.99, "shear_modulus_gpa": 51.2, "electronic_dielectric_constant": 4.385, "hse06_gap_between_levels_at_gamma_ev": 5.084, "failures": [], "structure_from_the_learned_potential": {"cubic_cell_side_angstrom": 10.577, "positions_angstrom": {"Hf": [[7.853, 7.641, 9.682], [7.214, 10.256, 5.678], [9.977, 0.916, 0.859], [4.229, 1.025, 7.834], [2.082, 0.654, 5.108], [1.948, 2.784, 2.197], [5.782, 6.812, 6.113], [2.925, 9.957, 1.804], [10.494, 6.092, 2.071], [4.778, 2.34, 4.985], [7.797, 5.363, 3.68], [9.157, 8.834, 3.321], [4.954, 9.207, 9.981], [7.679, 3.567, 0.913], [4.497, 5.168, 3.002], [0.672, 2.84, 9.168], [9.618, 2.069, 4.019], [0.076, 5.848, 9.258], [7.014, 0.583, 2.518], [7.476, 0.453, 8.891], [2.702, 8.23, 7.546], [2.338, 8.007, 4.387], [9.592, 7.023, 6.219], [0.229, 8.929, 9.82], [4.587, 2.562, 0.251], [3.215, 6.479, 10.484], [8.952, 3.873, 6.514], [3.459, 4.16, 7.826], [5.699, 8.086, 2.39], [1.181, 5.017, 4.933]], "O": [[10.225, 5.223, 7.176], [8.343, 1.629, 10.331], [7.783, 5.953, 5.76], [6.141, 1.067, 4.31], [0.075, 3.291, 5.252], [2.477, 4.307, 6.183], [8.765, 10.116, 1.801], [5.216, 4.183, 4.56], [3.199, 1.287, 1.24], [6.66, 9.206, 8.895], [6.365, 7.972, 0.467], [9.848, 7.193, 0.181], [8.591, 2.101, 2.182], [6.09, 2.098, 1.554], [6.503, 4.621, 2.233], [1.058, 6.992, 5.829], [0.904, 9.927, 0.854], [9.497, 7.352, 8.28], [3.68, 3.812, 1.669], [5.219, 9.994, 1.492], [6.278, 3.348, 9.971], [2.191, 9.356, 5.895], [5.366, 0.752, 9.65], [9.845, 5.796, 4.384], [1.703, 4.577, 8.852], [3.884, 8.554, 3.155], [3.198, 8.558, 0.423], [3.528, 9.824, 8.457], [0.454, 7.831, 3.104], [0.176, 0.757, 9.376], [0.692, 9.338, 7.862], [0.787, 2.524, 0.553], [4.189, 7.484, 8.95], [3.769, 7.384, 6.03], [8.665, 0.033, 7.229], [2.963, 2.213, 3.988], [3.304, 2.427, 9.126], [7.376, 3.923, 7.717], [9.84, 4.117, 9.773], [3.956, 0.618, 5.842], [1.379, 5.873, 0.641], [1.592, 7.33, 9.085], [1.018, 4.409, 2.92], [1.926, 9.978, 3.529], [4.664, 2.813, 6.938], [6.219, 8.687, 6.146], [7.534, 5.568, 10.222], [2.786, 5.998, 3.871], [8.947, 8.684, 5.324], [8.922, 9.547, 9.816], [9.853, 2.391, 7.643], [4.45, 6.516, 1.5], [8.509, 0.42, 4.18], [0.047, 0.657, 5.43], [1.796, 1.334, 7.217], [8.395, 7.14, 2.669], [5.024, 5.328, 7.315], [6.858, 6.753, 8.112], [6.29, 0.788, 7.2], [5.903, 6.611, 3.931], [0.48, 1.452, 2.77], [8.154, 3.46, 4.657], [9.029, 4.715, 2.024], [6.946, 9.251, 3.481], [4.355, 4.872, 9.706]], "Ta": [[0.026, 0.497, 7.352], [6.316, 4.991, 8.823]]}}, "structure_relaxed_by_dft": {"cubic_cell_side_angstrom": 10.525, "positions_angstrom": {"Hf": [[7.816, 7.616, 9.644], [7.141, 10.211, 5.619], [9.925, 0.89, 0.832], [4.075, 1.002, 7.788], [2.075, 0.691, 5.059], [1.942, 2.775, 2.198], [5.761, 6.774, 6.075], [2.889, 9.913, 1.771], [10.414, 6.084, 2.096], [4.799, 2.363, 5.022], [7.731, 5.323, 3.673], [9.103, 8.83, 3.333], [4.898, 9.143, 9.891], [7.672, 3.553, 0.877], [4.473, 5.132, 2.994], [0.795, 2.782, 9.13], [9.571, 2.062, 3.971], [0.057, 5.791, 9.256], [6.956, 0.58, 2.47], [7.363, 0.489, 8.827], [2.637, 8.13, 7.464], [2.325, 7.99, 4.351], [9.54, 7.007, 6.213], [0.229, 8.878, 9.751], [4.562, 2.579, 0.229], [3.177, 6.418, 10.444], [8.961, 3.842, 6.489], [3.447, 4.176, 7.803], [5.67, 8.041, 2.364], [1.182, 5.003, 4.923]], "O": [[10.209, 5.208, 7.14], [8.303, 1.613, 10.262], [7.752, 5.943, 5.738], [6.125, 1.098, 4.266], [0.11, 3.254, 5.214], [2.493, 4.263, 6.148], [8.692, 10.052, 1.772], [5.265, 4.209, 4.577], [3.202, 1.29, 1.235], [6.616, 9.169, 8.849], [6.308, 7.892, 0.444], [9.779, 7.176, 0.212], [8.563, 2.091, 2.144], [6.055, 2.109, 1.519], [6.46, 4.596, 2.206], [1.079, 6.985, 5.851], [0.907, 9.86, 0.862], [9.449, 7.311, 8.267], [3.642, 3.82, 1.643], [5.232, 9.95, 1.455], [6.287, 3.279, 9.872], [2.21, 9.337, 5.855], [5.259, 0.757, 9.575], [9.807, 5.773, 4.399], [1.72, 4.616, 8.842], [3.859, 8.518, 3.109], [3.191, 8.476, 0.428], [3.465, 9.721, 8.408], [0.452, 7.819, 3.132], [0.23, 0.715, 9.329], [0.642, 9.265, 7.77], [0.798, 2.487, 0.559], [4.137, 7.379, 8.879], [3.751, 7.326, 5.973], [8.584, 0.106, 7.179], [2.99, 2.269, 3.989], [3.15, 2.435, 9.105], [7.368, 3.879, 7.652], [9.83, 4.044, 9.743], [3.949, 0.632, 5.786], [1.35, 5.838, 0.667], [1.562, 7.304, 9.073], [0.993, 4.384, 2.915], [1.935, 9.955, 3.504], [4.642, 2.799, 6.984], [6.164, 8.65, 6.136], [7.537, 5.518, 10.168], [2.761, 5.968, 3.847], [8.88, 8.666, 5.336], [8.881, 9.533, 9.748], [9.894, 2.392, 7.617], [4.428, 6.473, 1.505], [8.483, 0.4, 4.133], [0.045, 0.654, 5.394], [1.83, 1.29, 7.174], [8.362, 7.111, 2.694], [5.018, 5.303, 7.283], [6.833, 6.722, 8.078], [6.198, 0.784, 7.133], [5.873, 6.594, 3.905], [0.503, 1.417, 2.769], [8.129, 3.438, 4.641], [8.98, 4.687, 2.039], [6.895, 9.213, 3.491], [4.377, 4.793, 9.695]], "Ta": [[10.514, 0.486, 7.295], [6.307, 4.943, 8.771]]}}, "run_times": ["melt and quench on the learned potential PET-MAD-S 1.6 (with VASP's single points, to correct its pressure), 6 runs (97 to 101 atoms): 5,211 to 7,872 s each on 4 vCPUs (AMD EPYC, Intel Xeon).", "r²SCAN+rVV10 relaxation in VASP, 6 runs (97 to 101 atoms): 341 to 1,089 s each on 16 vCPUs (AMD EPYC, Intel Xeon).", "r²SCAN response to a field in VASP, 4 runs (97 to 101 atoms): 1,085 to 1,939 s each on 16 vCPUs (AMD EPYC, Intel Xeon).", "r²SCAN+rVV10 force constants in VASP, 4 runs (97 to 101 atoms): 641 to 941 s each on 16 vCPUs (AMD EPYC).", "r²SCAN+rVV10 elastic constants in VASP, 6 runs (97 to 101 atoms): 815 to 1,327 s each on 16 vCPUs (AMD EPYC).", "HSE06 levels in VASP, 4 runs (97 to 101 atoms): 219 to 303 s each on 16 vCPUs (AMD EPYC, Intel Xeon).", "r²SCAN optical spectrum in VASP, 4 runs (97 to 101 atoms): 448 to 874 s each on 16 vCPUs (AMD EPYC, Intel Xeon)."]}